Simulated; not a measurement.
{"formula": "Ag3AsS4", "space_group": "Pmn2_1", "property": "dielectric response", "method": {"name": "r²SCAN perturbation theory, at 0 K", "program": "dft", "known_error": "In our tests against measurements, in r²SCAN, electronic permittivities over 5, in transition metals' compounds, were typically 16% too high (12 crystals), and static ones under 20 in those compounds were 13% off (10, mostly measured at room temperature)."}, "notes": ["In our tests on crystals that have gaps under 1.5 eV and no Pb or Bi, the electronic permittivity was up to 40% off.", "The indices and the reflectance, at normal incidence, hold well below the gap and above the vibrations, and the polarisability is by Clausius and Mossotti's relation. A single permittivity is a mean over directions, and the single index and the reflectance follow from the mean electronic permittivity. The principal indices are listed lowest first, and the birefringence is their spread.", "Tensors have x along a and y in the plane of a and b, and a Born tensor is that of the atom at its site's listed position, with a row for each direction of the field. An element's sites are numbered in the structure's order.", "The listed frequencies are harmonic, at Γ and transverse, with each degenerate set given once. Stability away from Γ wasn't calculated.", "The static permittivity is for a cell that keeps its shape, so it leaves out any part from a piezoelectric strain.", "The remaining notes are on the crystal's structure and ground state.", "r²SCAN puts Cu's and Ag's filled d levels too high, so such a compound's gap is typically 0.6 to 1.1 eV too narrow, and can close."], "values": {"static_permittivity": 10.1, "electronic_permittivity": 7.47, "ionic_permittivity": 2.61, "refractive_index": 2.73, "principal_refractive_indices": [2.716, 2.722, 2.76], "birefringence": 0.043, "reflectance_below_the_gap": 0.215, "electronic_polarisability_Å3_per_formula_unit": 29.5, "static_permittivity_tensor": [[10.2, 0, 0], [0, 9.72, 0], [0, 0, 10.3]], "electronic_permittivity_tensor": [[7.38, 0, 0], [0, 7.41, 0], [0, 0, 7.62]], "born_charges_e": [{"site": "Ag1", "mean": 1.1, "tensor": [[1.27, 0, 0], [0, 0.91, -0.04], [0, 0.12, 1.11]]}, {"site": "Ag2", "mean": 1.07, "tensor": [[0.95, 0.06, 0.09], [-0.07, 1.19, 0.03], [-0.04, 0.1, 1.08]]}, {"site": "As", "mean": 2.86, "tensor": [[2.98, 0, 0], [0, 2.51, 0.16], [0, -0.04, 3.09]]}, {"site": "S1", "mean": -1.41, "tensor": [[-0.81, 0, 0], [0, -2.23, -0.54], [0, -0.56, -1.19]]}, {"site": "S2", "mean": -1.52, "tensor": [[-0.86, 0, 0], [0, -1.04, -0.02], [0, 0.01, -2.68]]}, {"site": "S3", "mean": -1.58, "tensor": [[-2.25, 0.7, -0.44], [0.53, -1.26, 0.17], [-0.39, 0.15, -1.24]]}], "infrared_active_frequencies_cm-1": [25, 28, 42, 50, 56, 59, 59, 63, 67, 78, 108, 115, 119, 140, 142, 189, 195, 205, 215, 222, 225, 230, 233, 236, 254, 255, 259, 346, 349, 358, 370, 373, 375, 384], "permittivity_that_each_adds": [0.06, 0.0, 0.01, 0.0, 0.0, 0.1, 0.01, 0.09, 0.04, 0.09, 0.42, 0.35, 0.23, 0.0, 0.01, 0.01, 0.01, 0.01, 0.03, 0.1, 0.05, 0.0, 0.08, 0.06, 0.07, 0.01, 0.02, 0.0, 0.0, 0.3, 0.02, 0.23, 0.16, 0.03], "other_optical_frequencies_cm-1": [26, 28, 31, 44, 67, 121, 175, 194, 242, 251, 369], "highest_polar_longitudinal_frequency_cm-1": 393}, "structure": {"cell": {"a": 7.818, "b": 6.987, "c": 6.613}, "sites": [["Ag", "2a", 0, 0.1499, 0], ["Ag", "4b", 0.2326, 0.3091, 0.4593], ["As", "2a", 0, 0.8141, 0.4786], ["S", "2a", 0, 0.1026, 0.6098], ["S", "2a", 0, 0.8133, 0.1478], ["S", "4b", 0.2293, 0.6589, 0.5833]], "relaxed_in": "r²SCAN", "starting_structure": "a measured one from the Crystallography Open Database"}, "ground_state": {"method": "r²SCAN", "program": "dft", "energy_above_hull_meV_per_atom": 0, "magnetic_order": "none"}, "notes_on_the_results": {"notes": ["Of the 2.61 that the ions add to the mean permittivity, 0.42 comes from the vibration at 108 cm⁻¹ (kinetic energy 48% Ag, 27% S and 26% As), 0.35 from that at 115 cm⁻¹ (37% Ag, 33% As and 31% S) and 0.30 from that at 358 cm⁻¹ (66% S and 34% As). The polar vibrations' mean frequency, weighted by what each adds and taken over inverse squares, is 122 cm⁻¹. That leaves out those under 59 cm⁻¹, which together add only 0.07.", "The lowest optical vibration's kinetic energy is 88% Ag and 10% S, and the highest one's 63% S and 37% As."]}, "run_times": {"this_property": ["r²SCAN DFPT Γ-point phonons, permittivity and Born charges with their ground state (16 atoms, 72 k-points, 1,200-point k-mesh for the field's response in a reduced basis): 36 min on 16 vCPUs (Intel Xeon)."]}}